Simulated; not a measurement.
{"formula": "Ru2Ga13", "space_group": "P-1", "property": "plasma frequency and Fermi velocity", "method": {"name": "r²SCAN", "program": "The DFT code and BoltzTraP2 26.3.1", "known_error": "In our tests on 28 metals, its plasma frequencies missed the measured ones by 13% in the median and were mostly too high, most of all in the magnets Fe and FeSn, at 1.7 and 2.6 times the measured."}, "notes": ["BoltzTraP2 interpolated the bands from 3212 irreducible k-points. The sums over the Fermi surface are at 300 K, without spin–orbit coupling. The plasma frequency is Drude's, unscreened. All electrons are taken to have one mean free path λ, which isn't calculated. Correlations that make electrons heavier are left out."], "values": {"plasma_frequency_eV": 3.42, "rms_fermi_velocity_1e5_m_per_s": 5.52, "resistivity_times_mean_free_path_1e-16_ohm_m2": 26.0, "lowest_plasma_frequency_eV": 1.88, "highest_plasma_frequency_eV": 4.44, "resistivity_times_mean_free_path_along_best_axis_1e-16_ohm_m2": 17.1, "resistivity_times_mean_free_path_along_worst_axis_1e-16_ohm_m2": 62.0}, "structure": {"cell": {"a": 5.13, "b": 6.977, "c": 7.194, "alpha": 103.81, "beta": 91.34, "gamma": 90.54}, "sites": [["Ru", "2i", 0.2636, 0.9062, 0.7161], ["Ga", "1a", 0, 0, 0], ["Ga", "2i", 0.01, 0.8218, 0.3738], ["Ga", "2i", 0.225, 0.5293, 0.1159], ["Ga", "2i", 0.2309, 0.2471, 0.3045], ["Ga", "2i", 0.24, 0.5437, 0.7238], ["Ga", "2i", 0.4953, 0.2023, 0.608], ["Ga", "2i", 0.5049, 0.8153, 0.0204]], "relaxed_in": "r²SCAN", "starting_structure": "a calculated one from the Alexandria database"}, "ground_state": {"method": "r²SCAN", "program": "dft", "energy_above_hull_meV_per_atom": 85, "magnetic_order": "none"}, "notes_on_the_results": {"notes": ["The plasma frequency is 4.44 eV at 7° from a, 3.44 at 7° from the normal to the ab plane and 1.88 at 3° from b, with a root mean square of 3.42. On their own k-mesh, these sums have 0.24 states per eV and atom at the Fermi level.", "The resistivity times λ is 17.1 × 10⁻¹⁶ Ω m² at 8° from a, 24.6 at 8° from the normal to the ab plane and 62.0 along b, with a harmonic mean of 26.0."]}, "run_times": {"this_property": ["r²SCAN single point with band energies, 8 runs (15 atoms, 192 k-points): from 20 s (bands at 320 k-points) to 95 s (bands at 1,136 k-points) on 16 vCPUs, summing to 6.6 min.", "BoltzTraP2, band interpolation and Boltzmann transport, 3 runs (15 atoms, 4 bands): from 3 s (158 irreducible k-points) to 6 s (1,136 irreducible k-points) on 4 vCPUs (AMD EPYC), summing to 13 s.", "BoltzTraP2, band interpolation and Boltzmann transport (15 atoms, 4 bands, 3,212 irreducible k-points): 29 s on 32 vCPUs (AMD EPYC).", "Together these used 2.0 vCPU-hours."]}}